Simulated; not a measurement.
{"formula": "Nd2MoN4", "space_group": "Fddd", "property": "refractive index and optical absorption", "method": {"name": "r²SCAN by independent particles, moved to HSE06's gap, without excitons, local fields, phonons or spin–orbit coupling", "program": "our DFT code", "known_error": "We have no test with 4f electrons held in the core, and in our tests on 54 other crystals with direct gaps over 1.2 eV, it missed the refractive index measured below the gap by 3% on average."}, "notes": ["The 4f electrons of Nd are held in the core, so every transition from or to them is missing, and the real crystal can absorb light below these onsets.", "The onsets share the error of HSE06's gap. In our tests on six semiconductors with 4f electrons in the core, HSE06's gap was narrower than the measured one, mostly an edge of absorption, by 0.35 eV on average and by up to 0.6.", "The remaining notes are on the crystal's structure and ground state.", "Nd is calculated as trivalent, with its 4f electrons held in the core, so their moment and levels are left out. Its PAW file is pslibrary's, regenerated with an added f projector that was set by agreement with VASP.", "The gap in r²SCAN is typically 20 to 30% too narrow, by our tests."], "caution": "Some of these results are doubtful; see the notes after them.", "structure": {"origin_choice": 2, "cell": {"a": 6.685, "b": 10.535, "c": 12.93}, "sites": [["Nd", "16f", 0.125, 0.4341, 0.125], ["Mo", "8a", 0.125, 0.125, 0.125], ["N", "32h", 0.0336, 0.2609, 0.4477]], "relaxed_in": "r²SCAN", "starting_structure": "a guess, made by putting other elements into another crystal's structure, and relaxing or resizing it with learned potentials"}, "values": {"refractive_index_at_long_wavelengths": 2.64, "electronic_permittivity": 6.96, "refractive_index_at_589_nm": 2.85, "refractive_index_at_589_nm_by_polarisation": {"along a": 2.86, "along b": 2.95, "along c": 2.75}, "birefringence_at_long_wavelengths": 0.165, "birefringence_at_589_nm": 0.198, "abbe_number": null, "onset_of_direct_absorption_at_1_per_μm_eV": 2.41, "onset_above_band_gap_eV": 0.39, "onset_of_direct_absorption_at_10_per_μm_eV": 3.28, "direct_absorption_at_589_nm_per_μm": 0.11, "efficiency_of_an_ideal_solar_cell_0.5_μm_thick_by_direct_absorption_percent": 12.9}, "ground_state": {"method": "r²SCAN", "program": "our DFT code", "energy_above_hull_meV_per_atom": 0, "magnetic_order_without_4f_moments": "none"}, "notes_on_the_results": {"notes": ["Every transition is moved up by 0.64 eV, which makes the least direct gap 2.08 eV, as in HSE06. The band gap in HSE06 is 2.01 eV, and without phonons nothing is absorbed between the two.", "The transition across r²SCAN's least direct gap, at Γ, is weak: its Kane energy 2|p|²/m is 0.18 eV, as a mean over polarisations (0.54 along a, 0.00 along b and 0.00 along c). The first transition at that point whose mean Kane energy is 1 eV or more lies 0.34 eV higher.", "Direct absorption that is under 1 per μm, but can still matter in a thick piece, begins at the least direct gap of 2.08 eV.", "Some polarisation reaches 1 per μm at 2.35 eV, and at 2.65 eV all of them do, a spread of 0.30 eV. By axis, it is first reached at 2.35 eV along a, 2.65 eV along b and 2.51 eV along c.", "Up to 9 eV, the mean ε₂, smoothed by 0.1 eV, has peaks of 7.7 at 4.6 eV, 8.8 at 5.9 eV and 8.9 at 7.1 eV.", "Light of 589 nm lies above the direct gap, so the index there is the real part of a complex one, which we haven't tested and which can change fast with the wavelength. The mean index rises by 0.2188 from 656 to 486 nm, for an Abbe number of 8.5, which doesn't count, since the crystal absorbs at or near those wavelengths.", "Sunlight (AM1.5G) offers 14.3 mA/cm² above the band gap of 2.01 eV, of which a film 500 nm thick on a mirror, with no reflection at its front, absorbs 8.3 by direct transitions. With only the radiative loss of a perfect absorber with that gap, a film's efficiency would be 12.9%."]}, "run_times": {"this_property": ["Our DFT code, HSE06 single point with band energies (14 atoms, 105 k-points, bands at 5 k-points): 4.3 min on 16 vCPUs (Intel Xeon).", "Our DFT code, r²SCAN single point with independent-particle optics (14 atoms, 105 k-points, 133 bands, k·p interpolation between the k-points): 2.4 min on 4 vCPUs (Intel Xeon).", "Our DFT code, r²SCAN single point with independent-particle optics (14 atoms, 105 k-points, 1 k-point for the optics, 50 empty bands): 39 s on 4 vCPUs (Intel Xeon).", "Together these used 81 vCPU-minutes."]}}